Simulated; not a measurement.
{"formula": "Mg6MnCrO8", "space_group": "P4/mmm", "property": "band gap", "method": {"name": "HSE06, without phonons or spin–orbit coupling", "program": "dft", "known_error": "In our tests HSE06 and r²SCAN disagreed on which magnets are half-metals, as on Co₂MnSi and Co₂FeSi, and we have no test of one spin's gap against measurement."}, "notes": ["HSE06 exaggerates a metal's splitting of the spins, and can make a half-metal of one that really has no such gap, or no moments.", "The calculation keeps the crystal's symmetry, so it could miss a gap that needs orbitals or charges to order, or atoms to pair.", "The remaining notes are on the crystal's structure and ground state.", "r²SCAN+U can choose the wrong magnetic order, or give one to a crystal that really has none."], "caution": "The crystal's structure or ground state is in some doubt; see the notes after the results.", "values": {"band_gap_eV": 0.0, "gap_of_one_spin_eV": 6.16, "sizes_of_the_largest_moments_within_atomic_spheres_μB": {"Mn": 4.21, "Cr": 3.17}}, "structure": {"cell": {"a": 4.295, "c": 8.453}, "sites": [["Mg", "1a", 0, 0, 0], ["Mg", "1b", 0, 0, 0.5], ["Mg", "4i", 0, 0.5, 0.2525], ["Mn", "1c", 0.5, 0.5, 0], ["Cr", "1d", 0.5, 0.5, 0.5], ["O", "2e", 0, 0.5, 0.5], ["O", "2f", 0, 0.5, 0], ["O", "2g", 0, 0, 0.2497], ["O", "2h", 0.5, 0.5, 0.2547]], "relaxed_in": "r²SCAN+U (U = 1.7 eV on Mn and 1 eV on Cr)", "starting_structure": "a calculated one from the Materials Project"}, "ground_state": {"method": "r²SCAN+U", "program": "dft", "energy_above_hull_meV_per_atom": 98, "band_gap_eV": 0.0, "magnetic_order": "ferromagnetic"}, "notes_on_the_results": {"notes": ["It is a half-metal in HSE06: the minority spin has a gap of 6.16 eV, with the Fermi level about 5.9 eV above the gap's lower edge.", "In r²SCAN+U it is a half-metal too.", "The remaining notes are on the crystal's structure and ground state.", "Another structure of this formula, one from the Materials Project in space group P4/mmm too but with its atoms arranged differently, lies 6 meV per atom below the crystal.", "The lowest calculated mixture of competing phases rests on the fitted energy of Mn, with which that metal's compounds are usually off by 0.1 eV for each of its atoms, and seldom by over 0.3. Alloys and other metal-rich compounds of Mn are left out in r²SCAN+U, and one of them might lower the mixture.", "The Cr ions lie on a symmetry axis and, by a rough count from the net moment, may have their d level partly filled, and no run started from a Jahn–Teller distortion that alternates from ion to ion. So r²SCAN+U could have missed a gap that needs such a distortion, or an order of the orbitals or charges.", "The crystal comes out as a metal with its U, which suits insulators: a U favours moments, and an order of charges or orbitals that would open a gap can be missed."]}, "run_times": {"this_property": ["HSE06 single point with band energies, 2 runs (16 atoms, 128 k-points, bands at 2 k-points, spin-polarised): 43 to 59 s each on 16 vCPUs (AMD EPYC).", "PBEsol+U single point, 2 runs (16 atoms, 18 k-points, spin-polarised): 6 s each on 4 vCPUs (AMD EPYC).", "PBEsol+U search for the lowest filling of the orbitals (16 atoms, 18 k-points, spin-polarised, light settings): 34 s on 4 vCPUs (AMD EPYC).", "Together these used 30 vCPU-minutes."]}}